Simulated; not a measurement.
{"formula": "C10H20I2N2O2Si2", "space_group": "P2_1/c", "property": "effective masses", "method": {"name": "r²SCAN+rVV10 without spin–orbit coupling or phonons, as the bare bands' conductivity masses, averaged over each edge's carriers at 300 K", "program": "The DFT code and BoltzTraP2 26.3.1"}, "notes": ["A carrier's mass is the harmonic mean over directions.", "The distance to the next band is the least at one k-point, among the states within 0.1 eV of the edge.", "A density-of-states mass gives the effective density of states at 300 K, and can lie under the conductivity mass where a band isn't parabolic.", "Spin–orbit coupling on its heavy atoms can change the masses markedly.", "Values are capped at 50 mₑ. A heavier mass is only rough, and the interpolation's noise can make it far too light.", "Coordinates of k are in the reciprocal axes of the conventional cell.", "The remaining notes are on the crystal's structure and ground state.", "In a crystal of molecules, the gap in r²SCAN+rVV10 was typically 35 to 45% narrower than by G₀W₀ in our tests.", "With spin–orbit coupling a gap in r²SCAN+rVV10 is usually too narrow, so it needn't be nearer the real one than the gap without."], "caution": "Some of these results are doubtful; see the notes after them.", "structure": {"cell": {"a": 7.23, "b": 9.778, "c": 12.017, "beta": 103.15}, "sites": [["N", "4e", 0.0217, 0.1355, 0.0333], ["H", "4e", 0.0638, 0.7081, 0.8714], ["H", "4e", 0.0255, 0.1517, 0.5109], ["H", "4e", 0.1971, 0.6567, 0.6127], ["H", "4e", 0.2238, 0.2126, 0.3593], ["H", "4e", 0.269, 0.6098, 0.486], ["H", "4e", 0.4007, 0.1577, 0.8799], ["H", "4e", 0.4263, 0.7188, 0.9086], ["H", "4e", 0.4239, 0.0766, 0.5428], ["H", "4e", 0.4595, 0.1707, 0.352], ["H", "4e", 0.425, 0.5743, 0.8193], ["Si", "4e", 0.2949, 0.2186, 0.6762], ["C", "4e", 0.0459, 0.2256, 0.5809], ["C", "4e", 0.1606, 0.5934, 0.5354], ["C", "4e", 0.1657, 0.0531, 0.0687], ["C", "4e", 0.3496, 0.2496, 0.3326], ["C", "4e", 0.4852, 0.1396, 0.6169], ["O", "4e", 0.3173, 0.0998, 0.1335], ["I", "4e", 0.16, 0.5618, 0.2217]], "relaxed_in": "r²SCAN+rVV10", "starting_structure": "a measured one from the Crystallography Open Database"}, "values": {"electron_mass_mₑ": 19, "electron_masses_by_direction_mₑ": {"along b": 7.2, "at 5° from c": "over 50", "at 5° from the normal to the bc plane": "over 50"}, "electron_density_of_states_mass_mₑ": 19, "effective_density_of_conduction_states_at_300_K_per_cm3": 2e+21, "conduction_bottom_at": "zone-boundary point k = (0.5, 0.5, −0.5)", "distance_to_the_next_conduction_band_eV": 0.0, "hole_mass_mₑ": "over 50", "hole_masses_by_direction_mₑ": {"at 5° from a": 46, "along b": "over 50", "at 5° from the normal to the ab plane": "over 50"}, "hole_density_of_states_mass_mₑ": 26, "effective_density_of_valence_states_at_300_K_per_cm3": 3.3e+21, "valence_top_at": "near k = (0.21, 0.39, −0.28)", "distance_to_the_next_valence_band_eV": 0.0}, "ground_state": {"method": "r²SCAN+rVV10", "program": "dft", "energy_above_hull_meV_per_atom": 227, "magnetic_order": "none"}, "notes_on_the_results": {"notes": ["The conduction band comes within 0.02 eV of its bottom at a point near k = (0.21, 0.39, −0.28) too.", "Electrons, whose edge lies at the zone-boundary point k = (0.5, 0.5, −0.5): 7.23 mₑ along b, 61 at 5° from c and 290 at 5° from the normal to the bc plane, with a harmonic mean of 18.9. Their band comes within 0.02 eV of that edge at a point near k = (0.21, 0.39, −0.28), where the gap counts as direct. Their density-of-states mass, with all bands and valleys, is 18.7 mₑ. Two bands meet at the edge, to within 5 meV.", "Holes, whose edge lies at a point near k = (0.21, 0.39, −0.28): 46.5 mₑ at 5° from a, 51 along b and 66 at 5° from the normal to the ab plane, with a harmonic mean of 53. Their density-of-states mass, with all bands and valleys, is 26.1 mₑ. At the edge's own wavevector, the next band lies 0.02 eV lower. Among the states within 0.1 eV of the edge, that vertical distance falls to zero.", "A check of the slopes at some points suggests that the interpolation makes the holes about 11% too heavy."], "on_the_method": {"known_error": "We have no test on crystals of molecules or on bands as narrow as its electrons' and holes', whose masses depend strongly on the functional, and whose real carriers often hop as small polarons."}}, "run_times": {"this_property": ["r²SCAN+rVV10 single point with band energies, 6 runs (76 atoms, 12 k-points): from 7 s (bands at 2 k-points) to 2.2 min (bands at 320 k-points) on 16 vCPUs, summing to 6.3 min.", "BoltzTraP2, band interpolation and Boltzmann transport (76 atoms, 16 bands, 177 irreducible k-points): 4 s on 4 vCPUs (AMD EPYC).", "Together these used 1.7 vCPU-hours."]}}